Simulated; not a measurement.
{"formula": "AlPO4", "space_group": "C2", "property": "orbital make-up of the electronic states", "method": {"name": "r²SCAN, with Löwdin's projections of the states", "program": "our DFT code", "known_error": "In our tests on 61 crystals, our DFT code and VASP agreed within 0.05 eV on a centre and 1 point on a share nine times in ten, but another choice of orbitals often changes a share by 10 to 60% of itself, and typically moves a centre by 0.1 eV, or by 0.3 for an early metal's d and 0.7 for a metal's p."}, "notes": ["Our DFT code projects the states on free atoms' orbitals, made orthogonal by Löwdin's method, and our own script averages over energy, so counts and shares are approximate.", "A shell's centre is the mean energy of the middle 80% of its filled states, over all its element's atoms, and its marks are the means around their 10% and 90% points. Its count includes its share of the bonds, so a formally empty shell has one too.", "What a shell has below the lowest energy that is counted, as in the 2s bands of N, O and F, is left out, so its count can be short.", "Energies are from the valence-band top, and states are counted down to −12 eV. A shell may have gaps between its marks, so its centre is a mean and needn't be a level. Weight in a distant band can pull a mark far out, and the centre too.", "The shares of the highest filled and the lowest empty state are means over any states that are degenerate with them. Those within 0.3 eV can differ, since a flatter band nearby can outweigh that state.", "The remaining notes are on the crystal's structure and ground state.", "A real form can lie above another if it is made at high pressure or temperature. DFT can also misrank two forms, as r²SCAN puts rutile above anatase, and hcp Co above bcc.", "The gap in r²SCAN is typically 20 to 30% too narrow, by our tests."], "caution": "Some of these results are doubtful; see the notes after them.", "structure": {"cell": {"a": 16.667, "b": 5.137, "c": 13.603, "beta": 91.35}, "sites": [["Al", "4c", 0.0494, 0, 0.2315], ["Al", "4c", 0.1483, 0.3942, 0.537], ["Al", "4c", 0.1679, 0.512, 0.9148], ["P", "4c", 0.054, 0.5002, 0.731], ["P", "4c", 0.146, 1.0114, 0.0391], ["P", "4c", 0.1649, 0.8946, 0.4129], ["O", "4c", 0.014, 0.3169, 0.2419], ["O", "4c", 0.0262, 0.7815, 0.7413], ["O", "4c", 0.0809, 0.9497, 0.1121], ["O", "4c", 0.0772, 0.4512, 0.6249], ["O", "4c", 0.1401, 0.6189, 0.4414], ["O", "4c", 0.1322, 0.0848, 0.4888], ["O", "4c", 0.1337, 0.2877, 1.0001], ["O", "4c", 0.1272, 0.4536, 0.7986], ["O", "4c", 0.1313, 0.9569, 0.3109], ["O", "4c", 0.1399, 0.8215, 0.9528], ["O", "4c", 0.2283, 0.987, 0.0908], ["O", "4c", 0.2438, 0.4171, 0.5902]], "relaxed_in": "r²SCAN", "starting_structure": "a measured one from the Crystallography Open Database"}, "values": {"filled_shells": {"Al 3p": {"electrons_per_atom": 0.7, "centre_eV": -4.31, "lower_mark_eV": -7.5, "upper_mark_eV": -1.3}, "P 3p": {"electrons_per_atom": 1.1, "centre_eV": -5.13, "lower_mark_eV": -6.5, "upper_mark_eV": -2.3}, "O 2p": {"electrons_per_atom": 5.1, "centre_eV": -2.64, "lower_mark_eV": -6.6, "upper_mark_eV": -0.3}}, "shares_within_0.3_eV_of_the_valence_band_top_percent": {"O 2p": 98, "the rest": 1}, "shares_within_0.3_eV_of_the_conduction_band_bottom_percent": {"Al 3p": 8, "O 2p": 3, "P 3p": 1, "the rest": 89}, "shares_of_the_highest_filled_state_percent": {"O 2p": 99, "the rest": 1}, "shares_of_the_lowest_empty_state_percent": {"O 2p": 2, "the rest": 98}}, "ground_state": {"method": "r²SCAN", "program": "our DFT code", "energy_above_hull_meV_per_atom": 14, "magnetic_order": "none"}, "notes_on_the_results": {"notes": ["The rest of the states lies in shells that aren't named, such as most elements' outer s, or in no orbital, as between the atoms. At the conduction-band bottom it is so large that the named shells are a poor description.", "The remaining notes are on the crystal's structure and ground state.", "The crystal's relaxation moved far from the starting structure.", "The crystal lies 14 meV per atom above another structure of this formula, a measured one (COD 9010367) in space group P3_121."]}, "run_times": {"this_property": ["Our DFT code, r²SCAN single point with density of states (36 atoms, 75 k-points, 576-point k-mesh for the density of states): 3.0 min on 16 vCPUs (AMD EPYC)."]}}